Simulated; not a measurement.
{"formula": "FeGaAl", "space_group": "I4mm", "property": "magnetic ground state among collinear orders", "method": {"name": "r²SCAN", "program": "dft", "known_error": "On metals of V to Ni other than oxides and halides in our tests, it told rightly whether a magnet has a net moment or is an antiferromagnet in 82 of 96, made strong magnets' net moments 14% too large on average, and gave moments to 13 of 22 that have no magnetic order. Its competing phases and elements may have used any of our builds. Put on one zero, their energies agreed within 0.13 meV per atom in nine of ten, but about one magnetic run in fifty ended in another state."}, "notes": ["The moments are spins alone, and a site's is that within a sphere whose radius is about 0.4 of its atom's shortest bond.", "r²SCAN puts the magnetic metals Cr, Fe and Co too low in energy beside many of their compounds, so one that has been made can seem unstable, most of all where that element is among its competing phases.", "Plain r²SCAN's moments in the antiferromagnetic metals that we tested were about right where the measured ones are large, but 1 to 2 μB too high where those are about 2 μB or less. Plain r²SCAN also gives moments, small or large, to many metals that have no magnetic order."], "caution": "Some of these results are doubtful; see the notes after them.", "structure": {"cell": {"a": 3.069, "c": 8.237}, "sites": [["Fe", "2a", 0, 0, 0], ["Ga", "2a", 0, 0, 0.3421], ["Al", "2a", 0, 0, 0.6576]], "relaxed_in": "r²SCAN", "starting_structure": "a calculated one from the Alexandria database"}, "values": {"magnetic_order": "antiferromagnetic", "kind_of_order_is_decided_in_this_method": true, "net_moment_μB_per_formula_unit": 0.0, "site_moments_μB": {"Fe": [1.36, -1.36]}, "list_of_orders": [{"order": "the ground state's order (spins opposed in all of the Fe–Fe pairs at 3.10 Å and half at 4.65 Å)", "energy_meV_per_magnetic_atom": -134}, {"order": "spins opposed in half of the Fe–Fe pairs at 3.10 Å and half at 4.65 Å (1.8 μB on Fe)", "energy_meV_per_magnetic_atom": -66}, {"order": "spins opposed in none of the Fe–Fe pairs at 3.10 Å and all at 4.65 Å (2.0 μB on Fe)", "energy_meV_per_magnetic_atom": -34}, {"order": "spins opposed in half of the Fe–Fe pairs at 3.10 Å and 3/4 at 4.65 Å", "energy_meV_per_magnetic_atom": -18.4}, {"order": "parallel spins (1.8 μB on Fe)", "energy_meV_per_magnetic_atom": 0}]}, "ground_state": {"method": "r²SCAN", "program": "dft", "energy_above_hull_meV_per_atom": 68}, "notes_on_the_results": {"notes": ["By their coarse meshes of k-points, the list's energies can be several meV off.", "Spins are opposed in all of the Fe–Fe pairs at 3.07 Å and in none at 4.34 Å. The spins form alternating (110) layers, 2.2 Å apart.", "This is the lowest state found from 11 collinear starts. The list's distances and energies, per Fe, are from rougher runs with fewer k-points, on the structure relaxed from parallel spins. With the two compared states relaxed and with the full k-points, this state lies 140 meV per Fe below parallel spins. The list leaves out further states, from −17.9 up.", "In its magnetic order, a distortion strains the crystal by up to 0.3%, which is averaged out in the structure that is given."]}}